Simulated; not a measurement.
{"property": "adsorption energy", "adsorbate": "ZrCl4", "adsorbate_name": "zirconium tetrachloride", "adsorbate_formula": "Cl4Zr", "surface": "TiN(111), with a full layer of NH in the places of the next N", "series": ["Adsorption of compounds of Zr on TiN(111), with a full layer of NH in the places of the next N, changing the ligands", "Adsorption of the compounds MCl4 on TiN(111), with a full layer of NH in the places of the next N, changing the central atom M", "Adsorption of ZrCl4 on NHx-ended nitrides, changing the nitride", "Adsorption of ZrCl4 on TiN(111), changing how the surface is ended"], "definition": "The energy of the slab with one adsorbate, less those of the relaxed clean slab and the free adsorbate, so that a negative one means binding. It has no zero-point, thermal or spin–orbit term.", "method": "Plane-wave PAW DFT, with a dipole correction and Gaussian smearing of 0.2 eV, extrapolated to none. r²SCAN+rVV10 relaxed the slabs at a cutoff of 570 eV with a shifted 2×2 mesh, and their energies are single points with a shifted 3×3 mesh. rev-vdW-DF2 and vdW-DF2 each relaxed the lowest structure and its references again, with no search of its own (so a looser form may be lower in it) and with the slab scaled to its own lattice, at 510 eV (570 for vdW-DF2). The free adsorbate is in a box, at Γ with 0.01 eV of smearing. The DFT code's cutoffs are the middle of a smooth edge, and its single points have its search for lower electronic states. The slab's runs have no spin.", "slab": "The slab was cut from the bulk crystal, with 7 atomic layers, of which 4 are Ti. The lowest 3 are held at the bulk's places. A held layer of O covers its back. Its cell has 48 Ti, 48 N, 12 H and 12 O, and one adsorbate on one side, which is 1.08 per nm².", "search": "The learned potential PET-MAD with D3 and another learned potential proposed poses from 208 starts and 48 further moves. DFT took a few steps in 5 trials, and went on to relax 1. The search was for the whole molecule, and didn't look for its reactions, whose products may lie much lower. Starts were put in contact, so a barrier may lie between the gas and a structure here.", "known_errors": "This sort of face wasn't checked against measurements. On others r²SCAN+rVV10 mostly bound small adsorbates too strongly, with mean errors of 23% for atoms, radicals and CO on bare metals, 31% for other molecules there and 41% on bare conducting compounds. Against the RPA on its own structures, on Cu, Ru, Mo and TiN, r²SCAN+rVV10 bound molecules more strongly by 0.42 eV on average (44%, in 38 cases), and atoms and radicals by 0.45 eV (12%, in 17). rev-vdW-DF2 did so by 21% and 13%. In 70 random cases, two searches that were at least as thorough as this one differed by over 0.05 eV in five (by up to 1.2 eV, or about 50%), and in a sixth only one of them found a minimum with the molecule whole. So a lower structure is missed in a few per cent or more. In 25 cases, 1.3 to 2 times the area moved the energy by 0.02 eV on average (1%), and 0.19 at most. On ten metallic faces two more held layers moved CO's and O's energies by 0.06 eV on average (2%), and by 0.13 at most.", "notes": ["The full, ordered layer is an idealised ending."], "adsorption_energy_eV": {"r²SCAN+rVV10": -1.66, "rev-vdW-DF2": -1.42, "vdW-DF2": -0.67}, "agreement": "The 3 functionals agree on the sign. They span 0.99 eV, or 60% of r²SCAN+rVV10's value.", "log10_of_the_desorption_rate_per_s": {"about": "Only an estimate, which takes the binding energy for the barrier. Its prefactor of 1e16 per second is assumed, and could be off by two or three powers of ten. Each 0.1 eV of error in the energy is about another, and r²SCAN+rVV10 mostly binds too strongly, so the true rate is probably higher, and may lie outside the range. A reaction may come first.", "150 °C": {"r²SCAN+rVV10": -4, "range_over_the_functionals": [-4, 8]}, "300 °C": {"r²SCAN+rVV10": 1, "range_over_the_functionals": [1, 10]}}, "in_r²SCAN+rVV10": {"geometry": {"about": "A bond here is a distance within 0.4 Å of the sum of two covalent radii, or 0.3 Å with H.", "binding": "Its Zr is bonded to 3 N of the surface, in a hollow with no atom of the next layer beneath it. It accepts 5 hydrogen bonds.", "bonds_to_the_surface": {"adsorbate Zr (which had bonds to 4 Cl) to surface N (which had bonds to 1 H and 3 Ti)": {"ang": [2.31, 2.32, 2.7], "bond_index_ICOBI": [0.45, 0.44, 0.19]}}, "hydrogen_bonds_ang": [{"surface N–H···Cl": 2.16}, {"surface N–H···Cl": 2.19}, {"surface N–H···Cl": 2.21}, {"surface N–H···Cl": 2.21}, {"surface N–H···Cl": 2.56}], "height_of_its_lowest_Zr_over_the_outermost_N_ang": 1.82, "its_most_changed_bonds_free_and_adsorbed_ang": {"Zr–Cl": [[2.323, 2.513], [2.324, 2.511], [2.323, 2.481], [2.323, 2.479]]}, "largest_move_in_the_slab_but_for_H_ang": {"N": 0.1}, "shortest_distance_to_its_periodic_images_ang": 6.01}, "parts_of_the_energy_eV": {"straining_the_slab": 1.03, "straining_the_adsorbate": 3.21, "between_its_periodic_images_without_the_slab": 0.07, "joining_the_two_in_those_shapes": -5.97}, "rVV10's_term_within_the_whole_eV": -0.67, "bader_charges_e": {"net_on_the_adsorbate's_atoms": -0.2, "at_its_closest_bonds_before_and_after": {"adsorbate Zr (which had bonds to 4 Cl)": [2.35, 2.43], "surface N (which had bonds to 1 H and 3 Ti)": [-1.45, -1.59]}}, "dipole_of_the_free_adsorbate_debye": 0.01, "work_function_clean_and_covered_eV": [2.49, 5.83], "vibrations": {"about": "Harmonic and unscaled. The slab is fixed but for atoms bonded to the adsorbate (unless 6.5 or more times as heavy as their partner), so some modes are partly the slab's. The zero-point change is with all of it fixed. The adsorbed list has only modes with over 12% of their kinetic energy on the adsorbate, so it may lack the Zr–N stretching against the surface, in which mostly the slab's lighter atom moves. Modes against the surface are rough, and those under 100 cm⁻¹ aren't listed.", "free_per_cm": [425, 423, 422, 373, 105, 104, 104], "adsorbed_per_cm": [306, 294, 293, 235, 202, 180, 166, 162, 139, 136, 117, 102], "change_of_zero_point_energy_on_adsorption_eV": 0.02}, "structure": {"about": "In Å, from the slab's nearest atom, with z along the outward normal.", "cell_ang": [[10.347, 0.0, 0.0], [-5.174, 8.961, 0.0], [0.0, 0.0, 31.0]], "adsorbate": ["Zr -1.33 -1.73 0.98", "Cl -1.98 -3.92 1.94", "Cl 0.87 -2.35 1.93", "Cl -0.74 0.50 1.97", "Cl -3.54 -1.03 1.96"], "nearest_atoms_of_the_slab": ["H 0.00 0.00 0.00", "H -3.50 -2.02 0.01", "H -2.81 -4.93 0.15", "H 2.16 -2.06 0.15", "N -0.33 -0.60 -0.77", "N -2.82 -2.03 -0.77", "H -0.10 -3.86 0.12", "H -0.32 2.36 0.16", "H -5.40 -0.58 0.16", "N -0.32 -3.49 -0.81", "H -2.89 0.93 0.17", "N -2.89 -5.03 -0.87", "N 2.30 -2.03 -0.87", "Ti -2.04 -0.51 -1.94", "N -5.46 -0.55 -0.86", "N -0.30 2.43 -0.86", "Ti 0.57 -2.04 -1.92", "Ti -2.02 -3.54 -1.92", "H 2.28 -5.02 0.17", "N -2.89 0.96 -0.85", "H 2.25 0.96 0.17", "H -0.31 -6.51 0.17", "H -5.48 -3.50 0.17"]}}, "as_the_other_functionals_relaxed_it": {"rev-vdW-DF2": {"lattice_longer_by_percent": 0.1, "binding": "Its Zr is bonded to 3 N of the surface, in a hollow with no atom of the next layer beneath it. It accepts 6 hydrogen bonds.", "bond_from_its_Zr_to_N_ang": 2.31}, "vdW-DF2": {"lattice_longer_by_percent": 2.5, "binding": "Its Zr is bonded to 2 N of the surface. It accepts 6 hydrogen bonds.", "bond_from_its_Zr_to_N_ang": 2.4}}, "orbital_levels_from_the_vacuum_eV": {"about": "An empty level within 1.2 eV of the vacuum is left out.", "r²SCAN+rVV10": {"free_adsorbate": {"highest_filled": -8.67, "lowest_empty": -3.37}}}, "runs_below": "They are those on the slab with its adsorbate, and any that ran out of memory. The references' had like inputs, and are left out with their warnings. The first steps were stopped after six on purpose, which the DFT code can call a failure.", "run_times": ["relaxations with a learned potential, and not DFT (125 atoms): 22 s on one shared H100.", "search for poses with the learned potential PET-MAD-S 1.6.0 and D3 (125 atoms): 902 s on 16 vCPUs (AMD EPYC).", "r²SCAN+rVV10 first steps from several poses in the DFT code, 2 runs (125 atoms): 332 to 1,069 s each on 8 vCPUs (AMD EPYC, Intel Xeon).", "r²SCAN+rVV10 relaxation (125 atoms): 124 s on 8 vCPUs (AMD EPYC).", "r²SCAN+rVV10 forces at displaced structures, for vibrations, in the DFT code (125 atoms): 4,473 s on 8 vCPUs (AMD EPYC).", "run in the DFT code that needed more memory, 2 runs: 398 to 924 s each on 8 vCPUs (AMD EPYC).", "r²SCAN+rVV10 single point (125 atoms): 510 s on 16 vCPUs (AMD EPYC).", "rev-vdW-DF2 relaxation (125 atoms): 286 s on 8 vCPUs (AMD EPYC).", "rev-vdW-DF2 single point (125 atoms): 180 s on 8 vCPUs (AMD EPYC).", "vdW-DF2 relaxation (125 atoms): 296 s on 8 vCPUs (AMD EPYC).", "vdW-DF2 single point (125 atoms): 122 s on 16 vCPUs (AMD EPYC)."]}